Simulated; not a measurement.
{"formula": "RbSrPO4", "space_group": "Pnma", "property": "Seebeck coefficient against doping and temperature", "of": {"carriers": "electrons"}, "method": {"name": "Boltzmann equation at a constant relaxation time, on r²SCAN's bands with spin–orbit coupling", "program": "The DFT code and BoltzTraP2 26.3.1", "known_error": "In our only tests with gaps over 1 eV in r²SCAN, on three oxides and TiCoSb, whose gaps reach 2.2 eV, it fell short of all 14 measured coefficients, typically by a third. Our checks add no k-points between the lines that a note describes, so a value can occasionally be off by several times what they show, above all where many bands cross near an edge, as in a supercell."}, "notes": ["Each mass is that of one parabolic band with as many electrons and the same conductivity or Seebeck coefficient.", "The values without an axis are for grains of all orientations side by side.", "While one sign of carrier conducts, the coefficient depends on how the relaxation time changes with energy, and not on its length. The second set of values has scattering in proportion to the density of states, which in doped crystals missed measurements by more, nearly always falling short, and sometimes had the wrong sign.", "The highest power factor is sought among the dopings of 10¹⁷ to 10²¹ per cm³ that give the coefficient the carriers' own sign, and leave the Fermi level within 0.5 eV of the gap.", "Doping only moves the Fermi level in the static crystal's bands, which is crude at 10²¹ per cm³. Phonon drag and polarons are left out, and whether the crystal can be so doped or so heated isn't calculated.", "The remaining notes are on the crystal's structure and ground state.", "The gap in r²SCAN is typically 20 to 30% too narrow, by our tests."], "caution": "The crystal's structure or ground state is in some doubt; see the notes after the results.", "structure": {"cell": {"a": 7.519, "b": 5.612, "c": 9.753}, "sites": [["Rb", "4c", 0.1499, 0.25, 0.0862], ["Sr", "4c", -0.0002, 0.25, 0.6947], ["P", "4c", 0.2233, 0.25, 0.4164], ["O", "4c", 0.0187, 0.25, 0.4238], ["O", "4c", 0.2989, 0.25, 0.5647], ["O", "8d", 0.2139, 0.5232, 0.8397]], "relaxed_in": "r²SCAN", "starting_structure": "a calculated one from the Materials Cloud three-dimensional crystals database, as copied in the data set Massive Atomic Diversity"}, "values": {"net_doping_per_cm3": [1e+18, 1e+19, 1e+20, 1e+21], "seebeck_coefficient_microvolt_per_K": {"300 K": [-391, -201, -62, null], "600 K": [-481, -286, -115, null], "900 K": [-534, -338, -156, null]}, "seebeck_coefficient_with_scattering_by_density_of_states_microvolt_per_K": {"300 K": [-347, -161, -40, null], "600 K": [-434, -240, -80, null], "900 K": [-485, -289, -113, null]}, "seebeck_coefficient_by_axis_microvolt_per_K": {"a": {"300 K": [null, -201, -62, null], "600 K": [-480, -285, -114, null], "900 K": [-533, -336, -154, null]}, "b": {"300 K": [-392, -202, -63, null], "600 K": [-482, -287, -116, null], "900 K": [-536, -339, -158, null]}, "c": {"300 K": [-391, null, -62, null], "600 K": [-481, -286, -115, null], "900 K": [-534, -338, -155, null]}}, "conductivity_over_relaxation_time_1e18_per_ohm_m_s": {"300 K": [0.062, 0.61, 5.9, null], "600 K": [0.06, 0.6, 5.8, null], "900 K": [0.058, 0.58, 5.6, null]}, "conductivity_over_relaxation_time_by_axis_1e18_per_ohm_m_s": {"a": {"300 K": [null, 0.59, 5.6, null], "600 K": [0.057, 0.57, 5.5, null], "900 K": [0.055, 0.55, 5.3, null]}, "b": {"300 K": [0.065, 0.64, 6.2, null], "600 K": [0.063, 0.63, 6.1, null], "900 K": [0.062, 0.62, 6.0, null]}, "c": {"300 K": [0.061, null, 5.8, null], "600 K": [0.059, 0.59, 5.7, null], "900 K": [0.057, 0.57, 5.5, null]}}, "fermi_level_above_the_conduction_band_bottom_eV": {"300 K": [-0.05, 0.02, 0.17, null], "600 K": [-0.16, -0.03, 0.15, null], "900 K": [-0.29, -0.1, 0.13, null]}, "conductivity_mass_in_electron_masses": {"300 K": [0.46, 0.46, 0.48, null], "600 K": [0.47, 0.47, 0.49, null], "900 K": [0.48, 0.49, 0.5, null]}, "seebeck_mass_in_electron_masses": {"300 K": [0.45, 0.45, 0.46, null], "600 K": [0.45, 0.45, 0.46, null], "900 K": [0.46, 0.46, 0.46, null]}, "highest_power_factor_over_relaxation_time_1e10_W_per_m_K2_s": {"300 K": 2.8, "600 K": 7.7, "900 K": 14}, "doping_at_that_power_factor_per_cm3": {"300 K": 3e+19, "600 K": 7e+19, "900 K": 1e+20}, "seebeck_coefficient_at_that_power_factor_microvolt_per_K": {"300 K": -130, "600 K": -134, "900 K": -135}, "gap_of_these_bands_eV": 6.06}, "ground_state": {"method": "r²SCAN", "program": "dft", "energy_above_hull_meV_per_atom": 0, "magnetic_order": "none"}, "notes_on_the_results": {"notes": ["The bands have a gap of 6.06 eV, against a gap of 6.06 eV without spin–orbit coupling.", "Within 0.3 eV of their bottom, the conduction bands have minima at Γ (one valley).", "The sums count the calculated bands' states within 1.2 eV of the band edges, with BoltzTraP2's limit on the Fermi function's argument (fd._FD_XMAX) set to 60. For the second set, our script finds the mean squared velocity at each energy in bins of 0.005 meV, on up to eight randomly shifted k-meshes.", "BoltzTraP2 interpolated the bands from 246 k-points that symmetry leaves distinct, and misses further points near the edges by about 1 meV. The crystal's lattice planes lie up to 9.8 Å apart, so each k-point near a band edge was put on a line of 12 across the zone, at right angles to those planes. As a check, the sums were repeated with lines of half as many, and with a Fourier series that is smoother from one line to the next, each time with other random shifts. That changes the given tables of Seebeck coefficients and conductivities by 5% or less, with a coefficient's size taken as at least 86 μV/K and at most 500. Any that it changes by over 5%, or doesn't give, is null, as is an axis's coefficient wherever its conductivity is. So is any mass or power factor that rests on one, or itself changes by over 10%, or whose best doping isn't settled.", "A Seebeck coefficient is also null where the Fermi level would lie over 0.5 eV beyond the gap, which wasn't calculated.", "The remaining notes are on the crystal's structure and ground state.", "Learned potentials relaxed some other structures of this formula and put them higher, and DFT didn't calculate them, so one may still be lower."]}, "run_times": {"this_property": ["r²SCAN+SOC single point with band energies, 3 runs (28 atoms, 24 k-points): from 28 s (bands at 24 k-points) to 2.5 min (bands at 49 k-points) on 16 vCPUs, summing to 3.5 min.", "r²SCAN+SOC single point with band energies (28 atoms, 24 k-points, bands at 170 k-points): 3.0 min on 16 vCPUs (Intel Xeon).", "BoltzTraP2, band interpolation and Boltzmann transport, 3 runs (28 atoms, 14 bands): from 15 s to 20 s (both of those: 246 irreducible k-points) on 4 vCPUs (AMD EPYC), summing to 54 s.", "BoltzTraP2, band interpolation and search for valleys (28 atoms, 14 bands, 82 irreducible k-points): 3 s on 4 vCPUs (AMD EPYC).", "Together these used 1.8 vCPU-hours."]}}